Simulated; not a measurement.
{"formula": "K2AgSb", "space_group": "Cmcm", "property": "Seebeck coefficient against doping and temperature", "of": {"carriers": "holes"}, "method": {"name": "Boltzmann equation at a constant relaxation time, on HSE06's bands with spin–orbit coupling, as our own script fitted them to its levels and r²SCAN's", "program": "The DFT code and BoltzTraP2 26.3.1", "known_error": "In our only tests with gaps over 1 eV in r²SCAN, on three oxides and TiCoSb, whose gaps reach 2.2 eV, it fell short of all 14 measured coefficients, typically by a third."}, "notes": ["BoltzTraP2 interpolated the bands from 203 k-points that symmetry leaves distinct, and misses further points near the edges by about 1 meV.", "Each mass is that of one parabolic band with as many holes and the same conductivity or Seebeck coefficient.", "The values without an axis are for grains of all orientations side by side.", "While one sign of carrier conducts, the coefficient depends on how the relaxation time changes with energy, and not on its length. The second set of values has scattering in proportion to the density of states, which in doped crystals missed measurements by more, nearly always falling short, and sometimes had the wrong sign.", "Doping only moves the Fermi level in the static crystal's bands, which is crude at 10²¹ per cm³. Phonon drag and polarons are left out, and whether the crystal can be so doped or so heated isn't calculated.", "The remaining notes are on the crystal's structure and ground state.", "The gap in r²SCAN+rVV10 is typically 20 to 30% too narrow, by our tests."], "caution": "Some of these results are doubtful; see the notes after them.", "values": {"net_doping_per_cm3": [1e+18, 1e+19, 1e+20, 1e+21], "seebeck_coefficient_microvolt_per_K": {"300 K": [604, 409, 238, 134], "600 K": [756, 558, 363, 183], "900 K": [805, 606, 409, 216]}, "seebeck_coefficient_with_scattering_by_density_of_states_microvolt_per_K": {"300 K": [492, 296, 118, 27], "600 K": [633, 435, 244, 103], "900 K": [717, 523, 329, 162]}, "seebeck_coefficient_by_axis_microvolt_per_K": {"a": {"300 K": [569, 373, 199, 107], "600 K": [717, 519, 326, 157], "900 K": [774, 576, 379, 190]}, "b": {"300 K": [636, 441, 270, 146], "600 K": [777, 579, 383, 196], "900 K": [821, 623, 425, 230]}, "c": {"300 K": [614, 419, 248, 138], "600 K": [761, 563, 368, 186], "900 K": [806, 608, 410, 215]}}, "conductivity_over_relaxation_time_1e18_per_ohm_m_s": {"300 K": [0.015, 0.15, 1.5, 12], "600 K": [0.012, 0.12, 1.1, 10], "900 K": [0.0096, 0.096, 0.96, 8.9]}, "conductivity_over_relaxation_time_by_axis_1e18_per_ohm_m_s": {"a": {"300 K": [0.016, 0.16, 1.4, 8.5], "600 K": [0.0089, 0.089, 0.85, 6.7], "900 K": [0.0063, 0.063, 0.61, 5.3]}, "b": {"300 K": [0.012, 0.12, 1.3, 13], "600 K": [0.012, 0.12, 1.2, 11], "900 K": [0.011, 0.11, 1.1, 10]}, "c": {"300 K": [0.018, 0.17, 1.7, 15], "600 K": [0.014, 0.14, 1.4, 13], "900 K": [0.012, 0.12, 1.2, 11]}}, "undoped_seebeck_coefficient_microvolt_per_K": {"900 K": -719}, "undoped_seebeck_coefficient_with_scattering_by_density_of_states_microvolt_per_K": {"900 K": -934}, "undoped_seebeck_coefficient_by_axis_microvolt_per_K": {"a": {"900 K": -638}, "b": {"900 K": -372}, "c": {"900 K": -834}}, "undoped_conductivity_over_relaxation_time_1e18_per_ohm_m_s": {"900 K": 0.00031}, "undoped_conductivity_over_relaxation_time_by_axis_1e18_per_ohm_m_s": {"a": {"900 K": 0.00016}, "b": {"900 K": 0.00016}, "c": {"900 K": 0.00061}}, "undoped_carriers_of_each_sign_per_cm3": {"900 K": 4500000000000000.0}, "fermi_level_below_the_valence_band_top_eV": {"300 K": [-0.11, -0.05, 0.02, 0.12], "600 K": [-0.3, -0.18, -0.06, 0.08], "900 K": [-0.52, -0.34, -0.16, 0.03]}, "conductivity_mass_in_electron_masses": {"300 K": [1.8, 1.8, 1.9, 2.3], "600 K": [2.4, 2.4, 2.5, 2.7], "900 K": [2.9, 2.9, 2.9, 3.2]}, "seebeck_mass_in_electron_masses": {"300 K": [2.4, 2.4, 2.9, 5.2], "600 K": [3.8, 3.8, 3.9, 4.1], "900 K": [3.7, 3.7, 3.7, 3.7]}, "highest_power_factor_over_relaxation_time_1e10_W_per_m_K2_s": {"300 K": 22, "600 K": 35, "900 K": 42}, "doping_at_that_power_factor_per_cm3": {"300 K": 1e+21, "600 K": 1e+21, "900 K": 1e+21}, "seebeck_coefficient_at_that_power_factor_microvolt_per_K": {"300 K": 134, "600 K": 183, "900 K": 216}, "gap_of_these_bands_eV": 1.67}, "structure": {"cell": {"a": 10.384, "b": 8.283, "c": 6.199}, "sites": [["K", "8g", 0.1719, 0.3526, 0.25], ["Ag", "4a", 0, 0, 0], ["Sb", "4c", 0, 0.7338, 0.25]], "relaxed_in": "r²SCAN+rVV10", "starting_structure": "a measured one from the Crystallography Open Database"}, "ground_state": {"method": "r²SCAN+rVV10", "program": "dft", "energy_above_hull_meV_per_atom": 0, "magnetic_order": "none"}, "notes_on_the_results": {"notes": ["The bands are r²SCAN's, corrected by a fit to HSE06's own levels at 50 k-points. Near the edges the fit misses a point that is left out of it by about 6 meV, on average.", "The bands have a gap of 1.67 eV, against a gap of 1.40 eV in r²SCAN with spin–orbit coupling.", "Within 0.3 eV of their top, the valence bands have maxima at the zone-boundary point k = (1, 0, 0) (one valley), at a point near k = (0.38, 0.45, 0.45) (2 valleys, 0.11 eV lower) and at the zone-boundary point k = (0.5, 0.5, 0.5) (2 valleys, 0.13 eV lower). Here k is in the reciprocal axes of the conventional cell. Valleys with a barrier of under 15 meV between them count as one.", "The undoped values hang on the gap, and the coefficient above all on the assumption that electrons and holes have the same relaxation time. At 900 K they hold only for a perfect crystal, since a real one's defects can outnumber so few carriers. At 900 K the coefficient can be tens of μV/K off, since the sums count no state over 18 kT from the Fermi level. At 300 and 600 K the gap is too wide for the sums to give them.", "The highest power factor is sought among the dopings of 10¹⁷ to 10²¹ per cm³ that give the coefficient the carriers' own sign, and leave the Fermi level within 0.5 eV of the gap. At 300, 600 and 900 K it is still rising at one of those limits.", "The remaining notes are on the crystal's structure and ground state.", "The crystal's relaxation began in space group C222_1 with 8 atoms in the primitive cell, and ended within 0.03 Å of the higher symmetry of space group Cmcm."]}, "run_times": {"this_property": ["r²SCAN single point, 2 runs (8 atoms): 9 s (36 k-points) and 12 s (144 k-points) on 4 vCPUs (AMD EPYC).", "r²SCAN single point with band energies, 2 runs (8 atoms, 36 k-points): 9 s (bands at 32 k-points) and 15 s (bands at 67 k-points) on 4 vCPUs (AMD EPYC).", "r²SCAN+SOC single point with band energies, 5 runs (8 atoms, 36 k-points): from 6 s (bands at 9 k-points) to 44 s (bands at 130 k-points) on 16 vCPUs, summing to 79 s.", "r²SCAN+SOC single point with band energies (8 atoms, 36 k-points, bands at 8 k-points): 22 s on 4 vCPUs (Intel Xeon).", "Gaussian-process model of a hybrid's correction to the bands, 4 runs: 2 s each on 4 vCPUs (AMD EPYC), summing to 8 s.", "HSE06+SOC single point with band energies, 3 runs (8 atoms, 3×3×3 k-mesh, light settings): from 71 s (bands at 18 k-points) to 2.1 min (bands at 12 k-points) on 16 vCPUs, summing to 4.7 min.", "BoltzTraP2, band interpolation and Boltzmann transport (8 atoms, 9 bands, 203 irreducible k-points): 5 s on 4 vCPUs (AMD EPYC).", "BoltzTraP2, band interpolation and search for valleys (8 atoms, 9 bands, 203 irreducible k-points): 4 s on 4 vCPUs (AMD EPYC).", "Together these used 1.7 vCPU-hours."]}}